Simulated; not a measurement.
{"formula": "Ba2Sr3LaTe6", "space_group": "C2/m", "property": "orbital make-up of the electronic states", "method": {"name": "r²SCAN+rVV10, with Löwdin's projections of the states", "program": "our DFT code", "known_error": "In our tests on 61 crystals, our DFT code and VASP agreed within 0.05 eV on a centre and 1 point on a share nine times in ten, but another choice of orbitals often changes a share by 10 to 60% of itself, and typically moves a centre by 0.1 eV, or by 0.3 for an early metal's d and 0.7 for a metal's p."}, "notes": ["Our DFT code projects the states on free atoms' orbitals, made orthogonal by Löwdin's method, and our own script averages over energy, so counts and shares are approximate.", "A shell's centre is the mean energy of the middle 80% of its filled states, over all its element's atoms, and its marks are the means around their 10% and 90% points. Its count includes its share of the bonds, so a formally empty shell has one too.", "Energies are from the Fermi level, and states are counted down to −12 eV, or −17 for Ba 5p, La 5d, Te 5s and Te 5p. A shell may have gaps between its marks, so its centre is a mean and needn't be a level. Weight in a distant band can pull a mark far out, and the centre too.", "Densities of states are of both spins, and are converged to about 5%, except beside narrow peaks and in dips. Those at the Fermi level are averaged over about 0.1 eV, so beside a steep edge they take in its tail.", "The rest of the states lies in shells that aren't named, such as most elements' outer s, or in no orbital, as between the atoms. Most metals' empty p shells aren't projected on, so their neighbours' counts and shares take in part of that weight.", "The empty d shells of Ba and Sr are projected on for the shares, and not for the counts.", "The d shells of Ba, Sr and La are wide enough to take in part of the neighbours' states, so their weight in the filled states and at the Fermi level can be too high.", "The f shell of La is empty in the free atom, so its count is mixed in from other states, and its weight in the filled states and at the Fermi level depends much on the projection.", "These states are calculated without spin–orbit coupling, which would split Ba 5p and Te 5p."], "values": {"filled_shells": {"Ba 5p": {"electrons_per_atom": 6.0, "centre_eV": -14.64, "lower_mark_eV": -14.8, "upper_mark_eV": -13.9}, "La 5d": {"electrons_per_atom": 2.0, "centre_eV": null, "lower_mark_eV": null, "upper_mark_eV": -0.2}, "La 4f": {"electrons_per_atom": 0.2, "centre_eV": -2.85, "lower_mark_eV": -4.5, "upper_mark_eV": -0.3}, "Te 5s": {"electrons_per_atom": 1.8, "centre_eV": -11.84, "lower_mark_eV": -12.3, "upper_mark_eV": -11.6}, "Te 5p": {"electrons_per_atom": 5.2, "centre_eV": -3.48, "lower_mark_eV": -4.4, "upper_mark_eV": -2.8}}, "states_at_the_fermi_level_per_eV_per_atom": 0.26, "mean_states_per_eV_per_atom_in_ranges_from_the_fermi_level": {"−1.5 to 0 eV": 0.056, "−0.3 to 0 eV": 0.2, "0 to 0.3 eV": 0.37, "0 to 1.5 eV": 1.21}, "shares_at_the_fermi_level_percent": {"La 5d": 38, "Sr 4d": 26, "Ba 5d": 21, "Te 5p": 6, "La 4f": 5, "the rest": 4}, "states_at_the_fermi_level_per_eV_per_atom_of_its_element": {"Ba 5d": 0.33, "Sr 4d": 0.27, "La 5d": 1.17, "La 4f": 0.16, "Te 5s": 0.001, "Te 5p": 0.031}}, "structure": {"cell": {"a": 20.732, "b": 4.74, "c": 9.562, "beta": 103.12}, "sites": [["Ba", "4i", 0.3339, 0, 0.1657], ["Sr", "2a", 0, 0, 0], ["Sr", "4i", 0.3319, 0, 0.6653], ["La", "2c", 0, 0, 0.5], ["Te", "4i", 0.1632, 0, 0.5727], ["Te", "4i", 0.1632, 0, 0.0927], ["Te", "4i", 0.4964, 0, 0.7408]], "relaxed_in": "r²SCAN+rVV10", "starting_structure": "a calculated one from the Alexandria database"}, "ground_state": {"method": "r²SCAN+rVV10", "program": "our DFT code", "energy_above_hull_meV_per_atom": 34, "magnetic_order": "none"}, "notes_on_the_results": {"notes": ["Part of La 5d lies far down, among the s bands, which pull its lower mark down to −8.9 eV, and can pull its centre too, which comes out at −3.37 eV, so neither is given as a value.", "Within 1.5 eV of the Fermi level the density of states, per eV and atom and averaged over about 0.1 eV, is highest (4.13) at +0.80 eV. It stays above half of that from +0.68 to +0.93 eV. Unaveraged, it is under 0.002, as in a gap or a very light band, from about −2.25 to −0.60 eV.", "The remaining notes are on the crystal's structure and ground state.", "The ground state's Fermi level lies about 0.6 eV above a gap of about 1.7 eV, with 1 electron between them for every 12 atoms."]}, "run_times": {"this_property": ["Our DFT code, r²SCAN+rVV10 single point with density of states, 2 runs (12 atoms, 256 k-points, 1,372-point k-mesh for the density of states): 1.8 to 1.9 min each on 16 vCPUs (AMD EPYC).", "Of these, the runs added for the analysis of the shells (methods run: r²SCAN+rVV10) used 31 vCPU-minutes.", "Of these, the runs added for the analysis of the Fermi level (methods run: r²SCAN+rVV10) used 28 vCPU-minutes.", "A calculation may also rest on runs that weren't added for it."]}}